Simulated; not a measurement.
{"formula": "Y6RuTe2", "space_group": "P-62m", "property": "optical response and colour of a metal", "method": {"name": "r²SCAN+rVV10", "program": "dft", "known_error": "In our tests on 21 metals, its reflectance near 633 nm missed the measured one by 4 percentage points in the median, but by 19 to 28 in copper, TiN and AuAl₂, and in an earlier test by 38 in VN."}, "notes": ["The spectrum is that of independent particles, without local fields or spin–orbit coupling. The free electrons' damping isn't calculated, but taken as 0.1 eV. The transitions between bands are smeared by 0.1 eV, and their lifetimes, which would smooth peaks and dips, are left out.", "A reflectance is a flat surface's at normal incidence, and the colour is that of its mirror reflection in daylight. They and ε are means over polarisations. The film is free-standing and has that mean ε, and the sunlight is AM1.5G. The sphere is far smaller than the wavelength, and a value for a range is a mean over photon energy.", "The lowest plasmon is taken as the first energy at which ε₁ rises through zero with an ε₂ under 2, or under 5 if that zero is sharp. The strongest peak of energy loss can lie far higher. Over 8 eV ε₁ often grazes zero, so the plasmon can be many eV wide, and another zero could have counted. Its energy hasn't been tested against measurement."], "values": {"unscreened_plasma_energy_of_free_electrons_eV": 1.71, "least_unscreened_plasma_energy_over_polarisations_eV": 1.66, "polarisation_of_plasmon_and_onset": "none, as they are those of the mean ε", "lowest_plasmon_eV": 13.92, "interband_onset_eV": null, "reflectance_percent": {"450 nm": 44, "550 nm": 47, "633 nm": 44, "650 nm": 46}, "permittivity_at_633_nm": {"ε1": 1.1, "ε2": 13}, "interband_ε2": {"0.5 eV": 74, "0.75 eV": 46, "1 eV": 31, "1.25 eV": 23, "1.5 eV": 19, "2 eV": 13, "3 eV": 10, "5 eV": 7.2}, "colour_CIELAB": {"L*": 74, "a*": -3, "b*": 2, "C*": 4}, "sunlight_absorbed_by_an_opaque_piece_percent": 47, "daylight_through_a_10_nm_film_percent": 32, "width_of_hyperbolic_range_eV": 0.0, "absorption_of_a_small_sphere_in_water_um2_per_um3": {"400 to 700 nm": 20, "700 to 1350 nm": 6.7}, "mean_interband_ε2_from_800_to_2500_nm": 36}, "structure": {"cell": {"a": 8.286, "c": 4.035}, "sites": [["Y", "3f", 0.3954, 0, 0], ["Y", "3g", 0.7612, 0, 0.5], ["Ru", "1a", 0, 0, 0], ["Te", "2d", "1/3", "2/3", 0.5]], "relaxed_in": "r²SCAN+rVV10", "starting_structure": "a calculated one from the Alexandria database"}, "ground_state": {"method": "r²SCAN+rVV10", "program": "dft", "energy_above_hull_meV_per_atom": 1, "magnetic_order": "none"}, "notes_on_the_results": {"notes": ["The free electrons' plasma energy is 1.71 eV (1.7 across c and 1.8 along c). The mean ε₁ first rises through zero at 1.46 eV, but with an ε₂ of 19 that is too damped to count as a plasmon. The lowest zero that is sharp, or has little loss, is the plasmon at 13.92 eV.", "The mean ε₂ of the transitions between bands is already over 1 at 0.3 eV, the lowest energy that is looked at, so no onset is given. A clear window, in which it stays under 1 just above the plasmon, is looked for only where the plasmon lies under 5 eV.", "At 633 nm, by axis, ε is 2.1 + 12i across c and −0.78 + 15i along c. Depending on the polarisation, it reflects 42% across c and 50% along c, a contrast of 8 points.", "The absorption of a small sphere of it in water has no strong, clear peak between 0.5 and 5 eV, but rises to 63 μm² per μm³ by 5 eV. The sphere's plasmon needs ε₁ near −3.5 and a small ε₂.", "From 1.89 eV to 2.59 eV, ε₁ is negative for one polarisation and positive for another, and that is the widest of several such stretches. But to count as hyperbolic it has to be larger in size than ε₂ in both, and no such range is 0.05 eV wide. Within that stretch it comes nearest at 2.27 eV, where ε is 3.1 + 14i across c and −3.0 + 14i along c."]}, "run_times": {"this_property": ["r²SCAN+rVV10 single point with independent-particle optics (9 atoms, 297 k-points, 159 bands, k·p interpolation between the k-points): 1.7 min on 4 vCPUs (AMD EPYC)."]}}